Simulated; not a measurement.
{"formula": "MgZn5", "space_group": "P6/mmm", "property": "orbital make-up of the electronic states", "method": {"name": "r²SCAN, with Löwdin's projections of the states", "program": "our DFT code", "known_error": "In our tests on 61 crystals, our DFT code and VASP agreed within 0.05 eV on a centre and 1 point on a share nine times in ten, but another choice of orbitals often changes a share by 10 to 60% of itself, and typically moves a centre by 0.1 eV, or by 0.3 for an early metal's d and 0.7 for a metal's p."}, "notes": ["Our DFT code projects the states on free atoms' orbitals, made orthogonal by Löwdin's method, and our own script averages over energy, so counts and shares are approximate.", "A shell's centre is the mean energy of the middle 80% of its filled states, over all its element's atoms, and its marks are the means around their 10% and 90% points. Its count includes its share of the bonds, so a formally empty shell has one too.", "In our tests against measurement (in arXiv:1505.05245 and arXiv:2007.11150), r²SCAN put the d states of Zn and Cd 1.6 to 3.2 eV too high.", "Energies are from the Fermi level, and states are counted down to −17 eV. A shell may have gaps between its marks, so its centre is a mean and needn't be a level. Weight in a distant band can pull a mark far out, and the centre too.", "Densities of states are of both spins, and are converged to about 5%, except beside narrow peaks and in dips. Those at the Fermi level are averaged over about 0.1 eV, so beside a steep edge they take in its tail."], "caution": "Some of these results are doubtful; see the notes after them.", "values": {"filled_shells": {"Zn 3d": {"electrons_per_atom": 10.0, "centre_eV": -8.14, "lower_mark_eV": -8.8, "upper_mark_eV": -7.5}}, "states_at_the_fermi_level_per_eV_per_atom": 0.3, "mean_states_per_eV_per_atom_in_ranges_from_the_fermi_level": {"−1.5 to 0 eV": 0.22, "−0.3 to 0 eV": 0.27, "0 to 0.3 eV": 0.29, "0 to 1.5 eV": 0.27}, "shares_at_the_fermi_level_percent": {"Zn 3d": 2, "the rest": 98}, "states_at_the_fermi_level_per_eV_per_atom_of_its_element": {"Zn 3d": 0.008}}, "structure": {"cell": {"a": 5.117, "c": 4.201}, "sites": [["Mg", "1a", 0, 0, 0], ["Zn", "2c", "1/3", "2/3", 0], ["Zn", "3g", 0.5, 0, 0.5]], "relaxed_in": "r²SCAN", "starting_structure": "a calculated one from the Alexandria database"}, "ground_state": {"method": "r²SCAN", "program": "our DFT code", "energy_above_hull_meV_per_atom": 58, "magnetic_order": "none"}, "notes_on_the_results": {"notes": ["Within 1.5 eV of the Fermi level the density of states, per eV and atom and averaged over about 0.1 eV, is highest (0.32) at +1.25 eV. Within 1.5 eV of the Fermi level it is lowest (0.19) at −0.85 eV.", "The rest of the states lies in shells that aren't named, such as most elements' outer s, or in no orbital, as between the atoms. At the Fermi level it is so large that the named shells are a poor description. Most metals' empty p shells aren't projected on, so their neighbours' counts and shares take in part of that weight.", "The remaining notes are on the crystal's structure and ground state.", "The crystal's relaxation began in space group P-62m with 6 atoms in the primitive cell, and ended within 0.03 Å of the higher symmetry of space group P6/mmm."]}, "run_times": {"this_property": ["Our DFT code, r²SCAN single point with density of states (6 atoms, 576 k-points, 3,600-point k-mesh for the density of states): 73 s on 4 vCPUs (Intel Xeon)."]}}